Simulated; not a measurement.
{"formula": "K2TeBr6", "space_group": "Fm-3m", "property": "band gap", "method": {"name": "HSE06, without phonons or spin–orbit coupling, but for the values that name the coupling", "program": "dft", "known_error": "In our tests on 150 semiconductors to which it gave 1 to 4 eV, HSE06 missed the measured gap by 0.3 eV on average, and was up to about 1 eV too narrow in ionic ones."}, "notes": ["The change that spin–orbit coupling makes to the gap is from HSE06 made self-consistent with it.", "In our tests on 16 gaps under 4 eV, HSE06 with the coupling was 0.2 eV narrower than measured on average, and it can be 1 eV narrower in an ionic crystal.", "The remaining notes are on the crystal's structure and ground state.", "A real form can lie above another if it is made at high pressure or temperature. DFT can also misrank two forms, as r²SCAN puts rutile above anatase, and hcp Co above bcc."], "structure": {"cell": {"a": 10.621}, "sites": [["K", "8c", 0.25, 0.25, 0.25], ["Te", "4a", 0, 0, 0], ["Br", "24e", 0.2541, 0, 0]], "relaxed_in": "r²SCAN+rVV10", "starting_structure": "a calculated one from the Materials Project"}, "values": {"band_gap_eV": 2.37, "gap_type": "indirect", "valence_top_at": "X", "conduction_bottom_at": "L", "least_direct_gap_eV": 2.73, "least_direct_gap_at": "L", "band_gap_with_spin_orbit_eV": 2.28, "least_direct_gap_with_spin_orbit_eV": 2.62}, "measured": ["Measured on K2TeBr6 (P21/c): optical gap 2.17 eV (optical)."], "ground_state": {"method": "r²SCAN+rVV10", "program": "dft", "energy_above_hull_meV_per_atom": 23, "band_gap_eV": 1.98, "band_gap_with_spin_orbit_eV": 1.89, "magnetic_order": "none"}, "notes_on_the_results": {"notes": ["The remaining notes are on the crystal's structure and ground state.", "The crystal lies 23 meV per atom above another structure of this formula, a measured one (COD 2107057) in space group P2_1/c."]}, "run_times": {"this_property": ["HSE06 single point with band energies, 3 runs (9 atoms): from 6 s (16 k-points, bands at 1 k-point) to 12 s (3×3×3 k-mesh, bands at 3 k-points) on 16 vCPUs, summing to 26 s.", "HSE06+SOC single point with band energies (9 atoms, 16 k-points, bands at 1 k-point): 26 s on 16 vCPUs (Intel Xeon).", "Together these used 14 vCPU-minutes."]}}